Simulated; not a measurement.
{"formula": "CsCrP2Se3S4", "space_group": "C2", "property": "magnetic ground state among collinear orders", "method": {"name": "r²SCAN+rVV10", "program": "dft", "known_error": "On insulators without a U in our tests, it told rightly whether a magnet has a net moment or is an antiferromagnet in 124 of 135, missed measured ordered moments by 0.4 μB on average, and gave an order to 9 of 22 that really have none. Its competing phases and elements may have used any of our builds. Put on one zero, their energies agreed within 0.13 meV per atom in nine of ten, but about one magnetic run in fifty ended in another state."}, "notes": ["The moments are spins alone, and a site's is that within a sphere whose radius is about 0.4 of its atom's shortest bond.", "Without a U, the gap in r²SCAN+rVV10 of a compound with moments on an open d shell can be several times too narrow."], "caution": "Some of these results are doubtful; see the notes after them.", "values": {"magnetic_order": "antiferromagnetic", "kind_of_order_is_decided_in_this_method": true, "net_moment_μB_per_formula_unit": 0.0, "site_moments_μB": {"Cr": [2.75, -2.75]}, "list_of_orders": [{"order": "the ground state's order (spins opposed in all of the Cr–Cr pairs at 6.57 Å and none at 6.87 Å)", "energy_meV_per_magnetic_atom": -5.7}, {"order": "spins opposed in all of the Cr–Cr pairs at 6.57 Å and all at 6.87 Å", "energy_meV_per_magnetic_atom": -5.6}, {"order": "spins opposed in half of the Cr–Cr pairs at 6.57 Å and none at 6.87 Å", "energy_meV_per_magnetic_atom": -3.8}, {"order": "spins opposed in half of the Cr–Cr pairs at 6.57 Å and all at 6.87 Å", "energy_meV_per_magnetic_atom": -3.6}, {"order": "parallel spins", "energy_meV_per_magnetic_atom": 0}]}, "structure": {"cell": {"a": 8.902, "b": 9.66, "c": 6.872, "beta": 96.84}, "sites": [["Cs", "2a", 0, 0, 0], ["Cr", "2b", 0, 0.6115, 0.5], ["P", "4c", 0.2038, 0.2668, 0.5774], ["Se", "2b", 0, 0.1231, 0.5], ["Se", "4c", 0.1535, 0.6381, 0.2134], ["S", "4c", 0.1432, 0.4418, 0.7074], ["S", "4c", 0.1764, 0.783, 0.6541]], "relaxed_in": "r²SCAN+rVV10", "starting_structure": "a calculated one from the Open Quantum Materials Database"}, "ground_state": {"method": "r²SCAN+rVV10", "program": "dft", "energy_above_hull_meV_per_atom": 1}, "notes_on_the_results": {"notes": ["By their coarse meshes of k-points, the list's energies can be several meV off.", "Spins are opposed in all of the Cr–Cr pairs at 6.57 Å and in none at 6.87 Å. The spins form alternating (010) layers, 4.8 Å apart. With its spins parallel, the net moment is 3.00 μB per formula unit, which counts the spin outside the spheres too.", "This is the lowest state found from seven collinear starts. The list's distances and energies, per Cr, are from rougher runs with fewer k-points, on the structure relaxed from parallel spins. With the full k-points, and relaxed only where that promised a gain, this state lies 5.6 meV per Cr below parallel spins. Relaxing this order promised next to no gain, so its structure is the one to which the parallel start relaxed. The list leaves out further states, from +0.1 up."]}}